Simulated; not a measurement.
{"formula": "HfZrNiSi2", "space_group": "C2/m", "property": "electric field gradients and quadrupole couplings", "method": {"name": "r²SCAN", "program": "our DFT code", "known_error": "In our tests on 74 crystals, 83 quadrupole couplings of various elements lay typically 10% from the measured ones, and within 25% four times in five, though small ones can be far off."}, "notes": ["The gradients are for atoms at rest. Vzz is the tensor's principal value of largest size. A coupling is the size of eQVzz/h, for the isotope's tabulated quadrupole moment Q (Stone, IAEA, INDC(NDS)-0833, 2021). A site's number counts its element's sites in the structure's order.", "Spin–orbit coupling is left out, which can move the gradients at and beside Hf. In our tests it moved some heavy elements' by next to nothing, and Bi's in Bi₂Se₃ by over half.", "The gradient at Ni is less sure than the known error says. In our repeats of gradients over 0.3 × 10²¹ V/m² that passed our other checks, our DFT code's and VASP's sizes differed by over a quarter at 17 of 48 sites of Ni and 12 of 44 of Ir, against 4% of all others."], "caution": "Some of these results are doubtful; see the notes after them.", "structure": {"cell": {"a": 9.725, "b": 3.874, "c": 9.448, "beta": 117.99}, "sites": [["Hf", "4i", 0.1891, 0, 0.1028], ["Zr", "4i", 0.0032, 0, 0.6769], ["Ni", "4i", 0.2816, 0, 0.6486], ["Si", "4i", 0.3529, 0, 0.4355], ["Si", "4i", 0.4807, 0, 0.1172]], "relaxed_in": "r²SCAN", "starting_structure": "a calculated one from the Open Quantum Materials Database"}, "values": {"sites": {"Hf": {"Vzz_1e21_V_per_m2": 9.11, "asymmetry": 0.4, "Vzz_axis": "along b", "isotope": "177Hf", "quadrupole_coupling_size_MHz": 742, "highest_NQR_line_MHz": 156}, "Zr": {"Vzz_1e21_V_per_m2": -2.54, "asymmetry": 0.33, "isotope": "91Zr", "quadrupole_coupling_size_MHz": 10.8, "highest_NQR_line_MHz": 3.18}, "Ni": {"Vzz_1e21_V_per_m2": 2.41, "asymmetry": 0.33, "isotope": "61Ni", "quadrupole_coupling_size_MHz": 9.45, "highest_NQR_line_MHz": 4.81}, "Si1": {"Vzz_1e21_V_per_m2": 3.4, "asymmetry": 0.44}, "Si2": {"Vzz_1e21_V_per_m2": 2.14, "asymmetry": 0.2}}}, "ground_state": {"method": "r²SCAN", "program": "our DFT code", "energy_above_hull_meV_per_atom": 13, "magnetic_order": "none"}, "notes_on_the_results": {"notes": ["At Zr, Ni, Si1 and Si2, a coarser mesh of k-points may change the gradient by up to a quarter, or by 0.04 × 10²¹ V/m² where it is small."]}, "run_times": {"this_property": ["Our DFT code, r²SCAN single point with electric field gradients, 2 runs (10 atoms): 22 s (1,200 k-points) and 33 s (2,688 k-points) on 16 vCPUs (AMD EPYC)."]}}